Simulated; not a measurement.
{"formula": "C10H7F3N2O2S", "space_group": "P-1", "property": "orbital make-up of the electronic states", "method": {"name": "r²SCAN+rVV10, with Löwdin's projections of the states", "program": "our DFT code", "known_error": "In our tests on 61 crystals, our DFT code and VASP agreed within 0.05 eV on a centre and 1 point on a share nine times in ten, but another choice of orbitals often changes a share by 10 to 60% of itself, and typically moves a centre by 0.1 eV, or by 0.3 for an early metal's d and 0.7 for a metal's p."}, "notes": ["Our DFT code projects the states on free atoms' orbitals, made orthogonal by Löwdin's method, and our own script averages over energy, so counts and shares are approximate.", "A shell's centre is the mean energy of the middle 80% of its filled states, over all its element's atoms, and its marks are the means around their 10% and 90% points. Its count includes its share of the bonds, so a formally empty shell has one too.", "Energies are from the valence-band top, and states are counted down to −12 eV. A shell may have gaps between its marks, so its centre is a mean and needn't be a level. Weight in a distant band can pull a mark far out, and the centre too.", "The shares of the highest filled and the lowest empty state are means over any states that are degenerate with them. Those within 0.3 eV can differ, since a flatter band nearby can outweigh that state.", "The rest of the states lies in shells that aren't named, such as most elements' outer s, or in no orbital, as between the atoms.", "The remaining notes are on the crystal's structure and ground state.", "In a crystal of molecules, the gap in r²SCAN+rVV10 was typically 35 to 45% narrower than by G₀W₀ in our tests."], "caution": "Some of these results are doubtful; see the notes after them.", "values": {"filled_shells": {"C 2p": {"electrons_per_atom": 2.7, "centre_eV": -4.98, "lower_mark_eV": -9.9, "upper_mark_eV": -1.0}, "H 1s": {"electrons_per_atom": 0.7, "centre_eV": -5.78, "lower_mark_eV": -9.7, "upper_mark_eV": -2.9}, "O 2p": {"electrons_per_atom": 4.8, "centre_eV": -3.26, "lower_mark_eV": -6.7, "upper_mark_eV": -1.5}, "N 2p": {"electrons_per_atom": 3.3, "centre_eV": -4.54, "lower_mark_eV": -10.6, "upper_mark_eV": -0.5}, "S 3p": {"electrons_per_atom": 1.6, "centre_eV": -6.86, "lower_mark_eV": -10.4, "upper_mark_eV": -4.0}, "F 2p": {"electrons_per_atom": 5.1, "centre_eV": -6.21, "lower_mark_eV": -9.7, "upper_mark_eV": -4.3}}, "shares_within_0.3_eV_of_the_valence_band_top_percent": {"C 2p": 77, "N 2p": 18, "F 2p": 1, "O 2p": 1, "S 3p": 1, "the rest": 3}, "shares_within_0.3_eV_of_the_conduction_band_bottom_percent": {"C 2p": 77, "N 2p": 18, "O 2p": 1, "the rest": 4}, "shares_of_the_highest_filled_state_percent": {"C 2p": 69, "N 2p": 24, "F 2p": 2, "O 2p": 1, "S 3p": 1, "the rest": 4}, "shares_of_the_lowest_empty_state_percent": {"C 2p": 76, "N 2p": 19, "O 2p": 1, "the rest": 4}}, "structure": {"cell": {"a": 6.586, "b": 8.859, "c": 10.128, "alpha": 108.26, "beta": 98.21, "gamma": 109.9}, "sites": [["C", "2i", 0.0226, 0.3146, 0.08], ["C", "2i", 0.1965, 0.9251, 0.389], ["C", "2i", 0.2278, 0.0528, 0.3349], ["C", "2i", 0.2386, 0.847, 0.5995], ["C", "2i", 0.2502, 0.9722, 0.5406], ["C", "2i", 0.3113, 0.2294, 0.4288], ["C", "2i", 0.3295, 0.1504, 0.6357], ["C", "2i", 0.3594, 0.278, 0.5765], ["C", "2i", 0.3628, 0.0628, 0.837], ["C", "2i", 0.3786, 0.1901, 0.7862], ["H", "2i", 0.1317, 0.7889, 0.3178], ["H", "2i", 0.19, 0.0187, 0.2192], ["H", "2i", 0.1903, 0.7112, 0.5331], ["H", "2i", 0.3347, 0.3275, 0.3832], ["H", "2i", 0.4065, 0.085, 0.9506], ["H", "2i", 0.4194, 0.413, 0.6492], ["H", "2i", 0.4315, 0.3224, 0.8626], ["O", "2i", 0.059, 0.454, 0.3521], ["O", "2i", 0.1952, 0.4984, 0.8232], ["N", "2i", 0.2979, 0.8935, 0.7427], ["N", "2i", 0.3317, 0.7807, 0.8052], ["S", "2i", 0.117, 0.6138, 0.7808], ["F", "2i", 0.0518, 0.1726, 0.0834], ["F", "2i", 0.1031, 0.7267, 0.052], ["F", "2i", 0.224, 0.4386, 0.1035]], "relaxed_in": "r²SCAN+rVV10", "starting_structure": "a measured one from the Crystallography Open Database"}, "ground_state": {"method": "r²SCAN+rVV10", "program": "our DFT code", "energy_above_hull_meV_per_atom": 361, "magnetic_order": "none"}, "notes_on_the_results": {"notes": ["What a shell has below the lowest energy that is counted, as in the 2s bands of N, O and F, is left out, so its count can be short. That limit may run through a band here, so the marks and centres of N 2p and S 3p may depend on it."]}, "run_times": {"this_property": ["Our DFT code, r²SCAN+rVV10 single point with density of states (50 atoms, 60 k-points, 480-point k-mesh for the density of states): 2.5 min on 16 vCPUs (AMD EPYC)."]}}